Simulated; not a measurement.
{"formula": "Y12Ni6Au", "space_group": "Im-3", "property": "relaxed structure and formation energy", "method": {"name": "r²SCAN", "program": "dft", "known_error": "On alloys and other crystals with few anions or none in our tests, it missed measured formation enthalpies by 0.05 eV per atom and volumes by 1.5% on average. Its competing phases and elements may have used any of our builds. Put on one zero, their energies agreed within 0.13 meV per atom in nine of ten, but about one magnetic run in fifty ended in another state."}, "notes": ["A learned potential took the relaxation's first steps, and DFT finished it. No distortion of lower symmetry was looked for, except any that an order of spins or orbitals brings, so the crystal may be unstable against one.", "The values with spin–orbit coupling rest on a further run, with no atom moved and the spins started along c. All the others leave it out.", "The hull is built from a list of measured and predicted phases of these elements, in the same method. Most of those were relaxed by a learned potential and then loosely by DFT, which in a few left the potential's cell as it was.", "In our tests the cohesive energies of 22 transition metals missed by 0.4 eV per atom on average, and a compound carries its elements' errors in proportion.", "The states at the Fermi level are averaged over about 0.1 eV.", "The formation energy is relative to hcp Y (ferromagnetic in r²SCAN, unlike the real metal; the moments lower that metal by about 40 meV per Y atom), ferromagnetic fcc Ni and fcc Au.", "Our list of phases has no other structure of this formula, so none was compared."], "caution": "Some of these results are doubtful; see the notes after them.", "structure": {"cell": {"a": 9.646}, "sites": [["Y", "24g", 0, 0.1864, 0.3009], ["Ni", "12e", 0.1225, 0, 0.5], ["Au", "2a", 0, 0, 0]], "relaxed_in": "r²SCAN", "before_relaxation": {"source": "a calculated one from the Alexandria database", "space_group": "Im-3", "cell": {"a": 9.676}, "sites": [["Y", "24g", 0, 0.1857, 0.3003], ["Ni", "12e", 0.1239, 0, 0.5], ["Au", "2a", 0, 0, 0]]}}, "values": {"formation_energy_eV_per_atom": -0.326, "energy_above_hull_meV_per_atom": 30, "cohesive_energy_eV_per_atom": 4.58, "band_gap_eV": 0.0, "states_at_fermi_level_per_eV_per_atom": 1.04, "unenhanced_sommerfeld_coefficient_mJ_per_K2_per_mol_of_atoms": 2.45, "density_g_per_cm3": 5.98, "volume_Å3_per_atom": 23.62, "magnetic_order": "ferromagnetic", "kind_of_order_is_decided_in_this_method": false, "net_moment_μB_per_formula_unit": 3.06, "formation_energy_with_spin_orbit_eV_per_atom": -0.331, "band_gap_with_spin_orbit_eV": 0.0, "states_at_fermi_level_with_spin_orbit_per_eV_per_atom": 1.07, "dimensions_of_bonding": 3, "is_polar": false, "nearest_neighbours_Å": {"Ni–Ni": 2.36, "Y–Ni": 2.66, "Y–Au": 3.41}, "neighbours": {"Y": "3 Ni (1 at 2.66 and 2 at 2.88 Å), 1 Au at 3.41 Å and 9 Y (8 at 3.59 and 1 at 3.60 Å) [1 more Ni at 3.48 Å]", "Ni": "1 Ni at 2.36 Å and 6 Y (2 at 2.66 and 4 at 2.88 Å)", "Au": "12 Y at 3.41 Å [icosahedron]"}, "lowest_mixture_of_other_formulas": [{"formula": "Y3Ni", "space_group": "Pnma", "share_of_atoms": 0.421, "formation_energy_eV_per_atom": -0.206, "structure_is_from": "the Materials Project"}, {"formula": "YNi", "space_group": "Pnma", "share_of_atoms": 0.421, "formation_energy_eV_per_atom": -0.374, "structure_is_from": "the Materials Project"}, {"formula": "Y2Au", "space_group": "Pnma", "share_of_atoms": 0.158, "formation_energy_eV_per_atom": -0.709, "structure_is_from": "the Materials Project"}], "energy_above_that_mixture_meV_per_atom": 30}, "notes_on_the_results": {"notes": ["The magnetic order is undecided, since the lowest states are too close to rank with confidence. DFT often gives a metal weak moments that the real one lacks, so this one's may not be real."]}, "run_times": {"relaxation_and_ground_state": ["The learned potential PET-OMat, first guess at the structure, which DFT may not use (19 atoms): 8 s on 4 vCPUs (AMD EPYC).", "r²SCAN single point, 3 runs (19 atoms): from 9 s (5×5×5 k-mesh, light settings) to 36 s (3×3×3 k-mesh, spin-polarised) on 4 vCPUs, summing to 64 s.", "r²SCAN single point, 9 runs (spin-polarised): from 10 s to 93 s (both of those: 19 atoms, 5×5×5 k-mesh, light settings) on 16 vCPUs, summing to 4.6 min.", "r²SCAN relaxation (19 atoms, 5×5×5 k-mesh, spin-polarised, 5 steps): 29 s on 16 vCPUs (AMD EPYC).", "r²SCAN single point with band energies (19 atoms, 6×6×6 k-mesh, bands at 35 k-points, spin-polarised): 23 s on 16 vCPUs (AMD EPYC).", "r²SCAN single point with density of states (19 atoms, 4×4×4 k-mesh, 8×8×8 k-mesh for the density of states, spin-polarised): 16 s on 16 vCPUs (AMD EPYC).", "r²SCAN+SOC single point with density of states (19 atoms, 4×4×4 k-mesh, 8×8×8 k-mesh for the density of states): 2.4 min on 16 vCPUs (AMD EPYC).", "Together these used 2.2 vCPU-hours."]}}